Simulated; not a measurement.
{"material": "amorphous SiO₂/largely crystalline HfO₂ with an oxide layer of 75% Ce and 25% Dy", "family": "dipole layers between amorphous silica and largely crystalline hafnia", "design": {"dopant": "Ce", "codopant": "Dy", "share": 25}, "added_cations_1e14_per_cm2": {"Ce": 5.44, "Dy": 1.81}, "method": "Learned potentials made this structure. NEP89 quenched the two films, and PET-MAD relaxed them, and then, with every mass set to 25 u, melted the middle of the stack at 5000 K, held it at 3200 K for 4.5 ps, cooled it to 1400 K in 9 ps and then to 100 K, and relaxed it. r²SCAN in our DFT code at 500 eV (PAW, Γ point, dipole correction) then relaxed it for up to 12 steps, towards 0.12 eV/Å. Atoms tagged 0 stayed where the potentials put them, and those tagged 2 moved as one body. The undoped stacks' and crystalline oxides' values were calculated beforehand in our DFT code, with the same PAW files. A threshold shift is the vacuum step of a blank, which is the same stack with a layer of HfO₂, less this stack's. The learned potential is poor for open 4f shells, so it melted Y in place of Dy, and only the DFT relaxation tells the two apart. There Dy is trivalent, with its 4f electrons held in the core, so their levels are left out of the gap.", "check_against_measurements": "This method missed its check: for six elements, differences between mean shifts were 0.32 V off, where 0.25 was allowed and predicting no change gives 0.44. That supports a large change's direction, and not its size. The other quantities are unchecked. No measured shift was compared for Ce. Measured with Dy alone, in other stacks: about −0.25 V from a 1 nm cap, of which an unknown share reached the interface (Van Elshocht et al., Journal of Vacuum Science and Technology B 27, 209, 2009).", "limits": "There is no silicon channel, gate metal or fixed charge, and the layer was put at the interface by hand. The potentials have no explicit long-range electrostatics. PET-MAD's energies favour large dipoles more than r²SCAN's do, so it probably exaggerates differences between layers. The slab's free faces can set its gap. The melt's height is fixed by an assumed volume for each oxide, which the added thickness mostly repeats.", "note": "This is one small glass. Its step scatters from glass to glass by 0.6 to 1.2 V, depending on the layer, so only the mean of many is a prediction. A state's shares are as our DFT code divides it among the atoms, and another division would give other shares.", "caution": "Some of these results are doubtful; see the notes after them.", "zero_of_the_shifts": "The blank only adds HfO₂ to HfO₂, which should shift nothing, yet its vacuum step lies 0.26 ± 0.05 V from that of the stack with no layer, for an unknown cause. So the zero of these shifts is unsure by about that much, and those from the blank were mostly more negative than the measured ones.", "threshold_shift_of_all_cells_V": {"mean": -0.391, "standard_error": 0.057, "cells": 126, "mean_from_the_stack_with_no_layer": -0.13}, "r2SCAN": {"vacuum_step_hafnia_less_silica_eV": -1.636, "slab_gap_eV": 1.179, "highest_filled_state_shares": {"O": 0.94, "Si": 0.02, "Hf": 0.02, "Ce": 0.03, "Dy": 0.0}, "lowest_empty_state_shares": {"O": 0.04, "Si": 0.0, "Hf": 0.0, "Ce": 0.96, "Dy": 0.0}, "threshold_shift_V": 1.089, "largest_force_left_eV_per_angstrom": 0.115, "dopants": {"Ce": {"effective_coordination_number": 4.71, "oxygen_bond_angstrom": 2.232, "share_of_its_oxygens_on_Si": 0.43, "share_of_its_oxygens_on_Hf": 0.57}, "Dy": {"effective_coordination_number": 3.58, "oxygen_bond_angstrom": 2.125, "share_of_its_oxygens_on_Si": 1.0, "share_of_its_oxygens_on_Hf": 0.0}}, "Si_O_Si_bridges": 40, "oxygens_on_one_Si": 17, "O_O_bonds": 0}, "structure_from_the_learned_potentials": {"cell_angstrom": [10.5, 10.5, 30.0], "elements": "O O Si Si O O O O O Si O O O Si Si Si O O Si O Si O O Si O Si O Si O O O O O O O Si Si O Si O Si Si Si O O O Si Si O Si O O O O Si O O Si O O O O O O Si O O O O O Si O Hf O O O O Hf Hf Hf O O O O O Hf O Hf O Hf O O O O Hf Hf O O Hf O O O Hf Hf Hf O O O O Hf O O Hf O O Hf Hf O O O O O O O O Hf O Hf O O O O Hf O O O Hf Hf O Hf O O Hf O O O Ce O Dy O O O O O O O O Ce Ce O O Ce O O Ce Ce Dy", "tags": "01011100010100111110101100111011011000000010000101000001101110110101001122121222111121212111222212121112122211222112112212211112111212212221121211111111111111111111111", "positions_angstrom": [[4.548, 9.423, 6.522], [9.891, 3.609, 9.517], [1.286, 8.733, 9.131], [0.577, 2.581, 9.945], [10.317, 8.606, 14.405], [3.253, 1.345, 11.052], [8.358, 1.677, 8.692], [8.595, 7.397, 7.986], [8.01, 4.345, 7.798], [1.866, 5.336, 13.172], [7.079, 8.586, 6.033], [0.105, 1.592, 11.076], [4.397, 6.359, 8.909], [4.321, 5.8, 7.413], [9.515, 9.808, 15.122], [2.738, 0.827, 12.555], [8.887, 8.734, 10.103], [2.754, 4.434, 14.223], [2.468, 1.857, 17.556], [0.946, 1.65, 8.674], [9.373, 7.366, 9.392], [2.76, 8.645, 8.444], [6.014, 1.138, 9.964], [3.225, 3.012, 14.865], [8.089, 6.135, 5.806], [7.242, 4.876, 6.453], [4.661, 3.207, 15.527], [3.439, 2.667, 10.048], [7.442, 7.325, 17.153], [6.336, 0.711, 5.55], [2.779, 6.253, 12.21], [0.795, 4.318, 12.476], [6.229, 2.314, 7.59], [7.988, 9.104, 15.181], [8.401, 7.69, 12.421], [0.662, 1.818, 7.064], [0.393, 9.435, 6.457], [3.767, 2.085, 8.524], [6.037, 2.273, 5.992], [2.039, 2.406, 6.488], [8.977, 3.139, 8.261], [6.831, 1.205, 8.59], [10.005, 1.026, 12.518], [0.237, 0.528, 6.158], [6.647, 10.227, 7.969], [4.456, 2.57, 5.851], [3.451, 2.866, 7.107], [8.138, 9.087, 11.498], [1.895, 8.942, 6.015], [9.863, 4.041, 13.209], [9.952, 2.892, 6.979], [6.951, 3.549, 5.481], [3.434, 4.455, 7.389], [9.718, 8.455, 5.863], [8.378, 7.651, 6.398], [1.976, 3.388, 10.159], [9.362, 2.554, 12.917], [3.227, 8.516, 6.87], [8.937, 10.382, 12.002], [2.529, 8.777, 14.768], [1.169, 0.437, 12.854], [3.613, 6.975, 6.542], [2.176, 2.807, 16.151], [4.519, 3.645, 10.633], [6.135, 9.835, 6.472], [6.506, 5.954, 11.61], [0.512, 7.299, 9.308], [8.846, 6.141, 10.31], [0.296, 9.447, 8.07], [5.799, 5.492, 6.847], [8.051, 6.204, 11.723], [1.61, 9.144, 10.67], [1.648, 0.251, 22.99], [5.482, 9.006, 22.51], [6.724, 7.391, 20.852], [0.279, 0.255, 24.462], [2.958, 6.026, 16.756], [9.484, 2.001, 24.09], [1.647, 7.252, 22.988], [9.484, 9.0, 24.092], [6.316, 9.056, 18.771], [3.972, 2.162, 18.112], [9.849, 0.037, 16.504], [1.378, 5.392, 18.693], [5.528, 7.254, 24.468], [7.876, 7.434, 19.139], [8.339, 0.251, 24.518], [5.556, 5.474, 20.387], [2.759, 2.001, 22.706], [2.986, 6.603, 18.815], [4.926, 7.946, 16.336], [6.473, 3.89, 17.387], [0.28, 7.254, 24.463], [8.339, 3.752, 24.517], [4.232, 9.0, 24.094], [6.896, 7.252, 22.995], [4.864, 5.877, 18.481], [0.232, 5.507, 22.505], [7.894, 3.56, 19.021], [8.007, 2.002, 22.706], [10.06, 6.518, 16.584], [1.595, 7.162, 20.769], [0.332, 5.419, 20.413], [1.647, 3.752, 22.989], [3.292, 9.234, 16.5], [8.339, 7.251, 24.519], [5.528, 0.253, 24.467], [8.008, 5.502, 22.705], [6.915, 5.919, 14.891], [4.914, 2.206, 20.359], [8.01, 9.001, 22.706], [5.528, 3.753, 24.469], [4.231, 5.501, 24.095], [7.358, 5.49, 19.28], [4.126, 0.3, 20.368], [4.232, 2.0, 24.095], [7.699, 0.266, 19.204], [2.43, 8.406, 18.238], [0.233, 9.006, 22.506], [5.481, 5.506, 22.511], [9.22, 3.479, 17.494], [0.279, 3.753, 24.461], [3.087, 3.752, 24.517], [9.002, 1.651, 19.621], [3.571, 9.938, 12.545], [0.333, 2.202, 20.307], [6.626, 3.659, 20.867], [6.897, 0.25, 22.995], [6.703, 0.08, 20.915], [1.466, 3.749, 20.951], [6.388, 1.972, 18.967], [3.087, 0.251, 24.517], [6.523, 9.14, 16.62], [0.232, 2.006, 22.504], [2.761, 9.002, 22.702], [1.121, 0.31, 20.774], [9.484, 5.501, 24.091], [6.896, 3.752, 22.995], [5.481, 2.007, 22.511], [5.752, 1.981, 16.852], [9.012, 9.256, 19.215], [3.086, 7.251, 24.516], [5.127, 9.111, 20.493], [2.759, 5.502, 22.704], [3.154, 1.885, 13.711], [7.316, 0.496, 17.224], [8.786, 6.799, 14.942], [1.016, 6.357, 14.095], [4.809, 10.069, 10.614], [2.313, 0.362, 17.026], [4.153, 4.014, 20.343], [9.992, 4.188, 14.833], [8.802, 5.208, 12.795], [9.617, 0.623, 14.163], [4.936, 0.021, 16.351], [9.68, 6.965, 19.839], [7.164, 2.221, 15.363], [9.068, 2.142, 15.887], [1.674, 8.463, 12.969], [6.547, 9.205, 11.366], [1.305, 2.244, 18.587], [5.528, 5.612, 16.444], [4.196, 7.301, 20.38], [9.512, 3.965, 20.233], [0.566, 8.919, 19.95], [1.083, 5.165, 16.396], [4.554, 5.692, 10.889]]}, "structure_after_r2SCAN": {"cell_angstrom": [10.5, 10.5, 30.0], "elements": "O O Si Si O O O O O Si O O O Si Si Si O O Si O Si O O Si O Si O Si O O O O O O O Si Si O Si O Si Si Si O O O Si Si O Si O O O O Si O O Si O O O O O O Si O O O O O Si O Hf O O O O Hf Hf Hf O O O O O Hf O Hf O Hf O O O O Hf Hf O O Hf O O O Hf Hf Hf O O O O Hf O O Hf O O Hf Hf O O O O O O O O Hf O Hf O O O O Hf O O O Hf Hf O Hf O O Hf O O O Ce O Dy O O O O O O O O Ce Ce O O Ce O O Ce Ce Dy", "tags": "01011100010100111110101100111011011000000010000101000001101110110101001122121222111121212111222212121112122211222112112212211112111212212221121211111111111111111111111", "positions_angstrom": [[4.548, 9.423, 6.522], [9.905, 3.627, 9.503], [1.286, 8.733, 9.131], [0.622, 2.634, 9.911], [10.52, 8.707, 14.374], [3.333, 1.409, 11.038], [8.358, 1.677, 8.692], [8.595, 7.397, 7.986], [8.01, 4.345, 7.798], [2.061, 5.46, 13.164], [7.079, 8.586, 6.033], [0.203, 1.684, 11.092], [4.397, 6.359, 8.909], [4.321, 5.8, 7.413], [9.725, 9.901, 15.113], [2.876, 0.925, 12.547], [8.923, 8.774, 10.099], [2.998, 4.55, 14.16], [2.775, 2.038, 17.521], [0.946, 1.65, 8.674], [9.377, 7.39, 9.39], [2.76, 8.645, 8.444], [6.033, 1.182, 9.97], [3.473, 3.134, 14.806], [8.089, 6.135, 5.806], [7.242, 4.876, 6.453], [4.917, 3.33, 15.446], [3.483, 2.72, 10.023], [7.815, 7.542, 17.109], [6.336, 0.711, 5.55], [2.943, 6.385, 12.181], [0.974, 4.458, 12.474], [6.229, 2.314, 7.59], [8.204, 9.226, 15.133], [8.523, 7.771, 12.444], [0.662, 1.818, 7.064], [0.393, 9.435, 6.457], [3.767, 2.085, 8.524], [6.037, 2.273, 5.992], [2.039, 2.406, 6.488], [8.977, 3.139, 8.261], [6.831, 1.205, 8.59], [10.15, 1.111, 12.528], [0.237, 0.528, 6.158], [6.647, 10.227, 7.969], [4.456, 2.57, 5.851], [3.451, 2.866, 7.107], [8.252, 9.166, 11.522], [1.895, 8.942, 6.015], [10.054, 4.172, 13.226], [9.952, 2.892, 6.979], [6.951, 3.549, 5.481], [3.434, 4.455, 7.389], [9.718, 8.455, 5.863], [8.378, 7.651, 6.398], [2.02, 3.44, 10.107], [9.585, 2.664, 12.995], [3.227, 8.516, 6.87], [9.099, 10.443, 12.006], [2.751, 8.923, 14.77], [1.317, 0.542, 12.871], [3.613, 6.975, 6.542], [2.433, 2.943, 16.095], [4.576, 3.696, 10.595], [6.135, 9.835, 6.472], [6.592, 6.017, 11.719], [0.512, 7.299, 9.308], [8.859, 6.183, 10.334], [0.296, 9.447, 8.07], [5.799, 5.492, 6.847], [8.14, 6.28, 11.779], [1.615, 9.151, 10.677], [2.056, 0.461, 22.949], [5.891, 9.215, 22.47], [7.114, 7.598, 20.808], [0.688, 0.464, 24.422], [3.286, 6.092, 16.737], [9.894, 2.21, 24.049], [2.056, 7.461, 22.948], [9.894, 9.209, 24.052], [6.691, 9.245, 18.736], [4.278, 2.364, 18.03], [10.134, 0.095, 16.486], [1.718, 5.581, 18.67], [5.936, 7.464, 24.428], [8.25, 7.631, 19.084], [8.748, 0.46, 24.477], [5.937, 5.665, 20.347], [3.168, 2.211, 22.665], [3.338, 6.783, 18.796], [5.172, 8.1, 16.391], [6.731, 4.089, 17.342], [0.689, 7.464, 24.422], [8.748, 3.961, 24.476], [4.641, 9.209, 24.053], [7.305, 7.461, 22.954], [5.206, 6.06, 18.464], [0.641, 5.716, 22.464], [8.238, 3.769, 18.938], [8.416, 2.211, 22.665], [10.376, 6.658, 16.601], [1.981, 7.356, 20.712], [0.688, 5.617, 20.391], [2.056, 3.961, 22.948], [3.563, 9.418, 16.459], [8.748, 7.46, 24.478], [5.937, 0.463, 24.426], [8.417, 5.712, 22.664], [7.131, 6.112, 14.905], [5.336, 2.383, 20.364], [8.419, 9.21, 22.666], [5.937, 3.963, 24.428], [4.64, 5.71, 24.054], [7.724, 5.695, 19.229], [4.512, 0.487, 20.329], [4.641, 2.21, 24.054], [8.056, 0.476, 19.133], [2.744, 8.56, 18.194], [0.642, 9.215, 22.465], [5.89, 5.716, 22.47], [9.535, 3.701, 17.416], [0.688, 3.962, 24.42], [3.496, 3.962, 24.476], [9.358, 1.866, 19.525], [3.683, 10.016, 12.519], [0.672, 2.42, 20.27], [7.03, 3.851, 20.82], [7.306, 0.46, 22.954], [7.09, 0.314, 20.867], [1.828, 3.953, 20.906], [6.74, 2.166, 18.898], [3.496, 0.46, 24.476], [6.779, 9.295, 16.601], [0.641, 2.216, 22.463], [3.17, 9.211, 22.662], [1.469, 0.515, 20.708], [9.892, 5.711, 24.05], [7.305, 3.961, 22.954], [5.89, 2.216, 22.47], [6.051, 2.135, 16.796], [9.377, 9.471, 19.248], [3.495, 7.46, 24.475], [5.52, 9.305, 20.467], [3.168, 5.711, 22.663], [3.349, 1.979, 13.686], [7.614, 0.656, 17.153], [9.013, 6.915, 14.98], [1.253, 6.482, 14.115], [4.913, 10.082, 10.611], [2.584, 0.53, 17.041], [4.558, 4.18, 20.33], [10.229, 4.357, 14.84], [8.962, 5.311, 12.828], [9.765, 0.702, 14.152], [5.212, 0.193, 16.3], [10.065, 7.18, 19.786], [7.467, 2.431, 15.353], [9.384, 2.265, 15.846], [1.827, 8.56, 12.962], [6.66, 9.314, 11.427], [1.61, 2.487, 18.528], [5.664, 5.704, 16.388], [4.573, 7.508, 20.338], [9.876, 4.177, 20.154], [0.922, 9.12, 19.922], [1.339, 5.273, 16.442], [4.677, 5.731, 10.879]]}, "notes_on_the_results": {"known_limit": "Where our DFT code holds a lanthanide's 4f shell in the core, it uses pslibrary's PAW files with an added f projector. That projector was set by agreement with VASP, so a repeat in VASP isn't wholly independent. "}, "run_times": ["melt and quench of 2 cells with the learned potential PET-MAD, 64 runs (167 atoms): 2,269 to 6,037 s each on 4 vCPUs (AMD EPYC, Intel Xeon).", "r²SCAN relaxation in our DFT code, 127 runs (167 atoms): 453 to 4,989 s each on 16 vCPUs (AMD EPYC, Intel Xeon).", "HSE06 single point in our DFT code, 4 runs (167 atoms): 740 to 1,771 s each on 16 vCPUs (Intel Xeon).", "r²SCAN relaxation in our DFT code, with no result as it passed its time limit: 21,604 s on 16 vCPUs (Intel Xeon)."]}